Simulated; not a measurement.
{"formula": "LiSrBi", "space_group": "Pnma", "property": "orbital make-up of the electronic states", "method": {"name": "r²SCAN+rVV10, with Löwdin's projections of the states", "program": "our DFT code", "known_error": "In our tests on 61 crystals, our DFT code and VASP agreed within 0.05 eV on a centre and 1 point on a share nine times in ten, but another choice of orbitals often changes a share by 10 to 60% of itself, and typically moves a centre by 0.1 eV, or by 0.3 for an early metal's d and 0.7 for a metal's p."}, "notes": ["Our DFT code projects the states on free atoms' orbitals, made orthogonal by Löwdin's method, and our own script averages over energy, so counts and shares are approximate.", "A shell's centre is the mean energy of the middle 80% of its filled states, over all its element's atoms, and its marks are the means around their 10% and 90% points. Its count includes its share of the bonds, so a formally empty shell has one too.", "Energies are from the valence-band top, and states are counted down to −17 eV. A shell may have gaps between its marks, so its centre is a mean and needn't be a level. Weight in a distant band can pull a mark far out, and the centre too.", "The shares of the highest filled and the lowest empty state are means over any states that are degenerate with them. Those within 0.3 eV can differ, since a flatter band nearby can outweigh that state.", "The rest of the states lies in shells that aren't named, such as most elements' outer s, or in no orbital, as between the atoms. Most metals' empty p shells aren't projected on, so their neighbours' counts and shares take in part of that weight.", "The empty d shell of Sr is projected on for the shares, and not for the counts.", "The d shell of Sr is wide enough to take in part of the neighbours' states, so its weight in the filled states can be too high.", "These states are calculated without spin–orbit coupling, which would split Bi 6p, and could mix or swap the make-up of the band edges.", "The remaining notes are on the crystal's structure and ground state.", "The ground state's two gaps alone don't show whether spin–orbit coupling has inverted the bands.", "Without spin–orbit coupling, the gap in r²SCAN+rVV10 of a compound of Pb, Bi or Po can be far wider than the real one, as it is in PbTe and Bi₂Te₃.", "With spin–orbit coupling a gap in r²SCAN+rVV10 is usually too narrow, unless the bands are inverted, so it needn't be nearer the real one than the gap without."], "caution": "The crystal's structure or ground state is in some doubt; see the notes after the results.", "structure": {"cell": {"a": 8.148, "b": 4.894, "c": 8.594}, "sites": [["Li", "4c", 0.1589, 0.25, 0.0753], ["Sr", "4c", 0.0038, 0.25, 0.7077], ["Bi", "4c", 0.276, 0.25, 0.4062]], "relaxed_in": "r²SCAN+rVV10", "starting_structure": "a calculated one from the Materials Project"}, "values": {"filled_shells": {"Bi 6s": {"electrons_per_atom": 1.8, "centre_eV": -10.34, "lower_mark_eV": -10.5, "upper_mark_eV": -9.9}, "Bi 6p": {"electrons_per_atom": 4.9, "centre_eV": -1.81, "lower_mark_eV": -3.0, "upper_mark_eV": -0.9}}, "shares_within_0.3_eV_of_the_valence_band_top_percent": {"Bi 6p": 86, "Sr 4d": 11, "Bi 6s": 1, "the rest": 2}, "shares_within_0.3_eV_of_the_conduction_band_bottom_percent": {"Sr 4d": 79, "Bi 6p": 3, "Bi 6s": 1, "the rest": 17}, "shares_of_the_highest_filled_state_percent": {"Bi 6p": 90, "Sr 4d": 6, "Bi 6s": 1, "the rest": 2}, "shares_of_the_lowest_empty_state_percent": {"Sr 4d": 77, "Bi 6p": 3, "the rest": 20}}, "ground_state": {"method": "r²SCAN+rVV10", "program": "our DFT code", "energy_above_hull_meV_per_atom": 0, "magnetic_order": "none"}, "notes_on_the_results": {"notes": ["The remaining notes are on the crystal's structure and ground state.", "Only estimates put some other structures of this formula higher, so one may still be lower. They rest partly on a stored DFT result in our DFT code's r²SCAN, shifted by a fit to the scale of our DFT code's r²SCAN+rVV10, and partly on a structure that a learned potential relaxed, and DFT didn't."]}, "run_times": {"this_property": ["Our DFT code, r²SCAN+rVV10 single point with density of states, 2 runs (12 atoms, 96 k-points, 588-point k-mesh for the density of states): 24 to 29 s each on 16 vCPUs (AMD EPYC).", "Of these, the runs added for the analysis of the shells (methods run: r²SCAN+rVV10) used 7.7 vCPU-minutes.", "Of these, the runs added for the analysis of the band edges (methods run: r²SCAN+rVV10) used 6.4 vCPU-minutes.", "A calculation may also rest on runs that weren't added for it."]}}